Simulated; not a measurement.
{"formula": "Ba2ScO3F", "space_group": "I4mm", "property": "effective masses", "method": {"name": "r²SCAN without spin–orbit coupling or phonons, as the bare bands' conductivity masses, averaged over each edge's carriers at 300 K", "program": "The DFT code and BoltzTraP2 26.3.1", "known_error": "In our tests against HSE06 with spin–orbit coupling, r²SCAN's mean masses were 8% off for the electrons of 12 semiconductors and 13% off for the holes of nine, which were mostly too light."}, "notes": ["A carrier's mass is the harmonic mean over directions.", "The distance to the next band is the least at one k-point, among the states within 0.1 eV of the edge.", "Values are capped at 50 mₑ. A heavier mass is only rough, and the interpolation's noise can make it far too light.", "Coordinates of k are in the reciprocal axes of the conventional cell.", "The remaining notes are on the crystal's structure and ground state.", "The gap in r²SCAN is typically 20 to 30% too narrow, by our tests."], "structure": {"cell": {"a": 4.148, "c": 13.523}, "sites": [["Ba", "2a", 0, 0, 0], ["Ba", "2a", 0, 0, 0.275], ["Sc", "2a", 0, 0, 0.6258], ["O", "2a", 0, 0, 0.4764], ["O", "4b", 0, 0.5, 0.1447], ["F", "2a", 0, 0, 0.8036]], "relaxed_in": "r²SCAN", "starting_structure": "a calculated one from the Materials Project"}, "values": {"electron_mass_mₑ": 0.57, "electron_masses_by_direction_mₑ": {"in the ab plane": 0.53, "along c": 0.7}, "electron_density_of_states_mass_mₑ": 0.57, "effective_density_of_conduction_states_at_300_K_per_cm3": 1.1e+19, "conduction_bottom_at": "zone-boundary point k = (0, 0, 1)", "distance_to_the_next_conduction_band_eV": 0.47, "hole_mass_mₑ": 2.4, "hole_masses_by_direction_mₑ": {"in the ab plane": 1.6, "along c": "over 50"}, "hole_density_of_states_mass_mₑ": 4.6, "effective_density_of_valence_states_at_300_K_per_cm3": 2.5e+20, "valence_top_at": "zone-boundary point k = (0.5, 0.5, 0.5)", "distance_to_the_next_valence_band_eV": 0.31}, "ground_state": {"method": "r²SCAN", "program": "dft", "energy_above_hull_meV_per_atom": 0, "magnetic_order": "none"}, "notes_on_the_results": {"notes": ["Holes, whose edge lies at the zone-boundary point k = (0.5, 0.5, 0.5): 1.59 mₑ in the ab plane and 100 along c, with a harmonic mean of 2.37. Their density-of-states mass, with all bands and valleys, is 4.59 mₑ. At the edge's own wavevector, the next band lies 0.43 eV lower. Among the states within 0.1 eV of the edge, that vertical distance falls to about 0.31 eV."]}, "run_times": {"this_property": ["r²SCAN single point with band energies, 4 runs (7 atoms, 72 k-points): from 5 s (bands at 1 k-point) to 14 s (bands at 179 k-points) on 4 vCPUs (AMD EPYC), summing to 36 s.", "r²SCAN single point with band energies, 2 runs (7 atoms, 72 k-points, bands at 320 k-points): 6 to 7 s each on 16 vCPUs (AMD EPYC).", "BoltzTraP2, band interpolation and Boltzmann transport (7 atoms, 4 bands, 340 irreducible k-points): 6 s on 4 vCPUs (Intel Xeon).", "Together these used 6.3 vCPU-minutes."]}}